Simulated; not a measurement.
{"title": "Co-reactant's ligand exchange, on amorphous InGaZnO₄ with 6.9 OH per nm²: first Sn(NMe₂)₄ binds at O–H and loses NMe₂ as HNMe₂; and in this step H₂O replaces the grafted group's NMe₂ with OH, releasing HNMe₂", "sort": "co-reactant's ligand exchange", "process": "Steps of this sort occur in a co-reactant's half-cycle of atomic layer deposition. These molecules and this surface are one of many combinations that were calculated for comparison, and need not be a working process.", "equation": "O–Sn(NMe₂)₃* + H₂O → O–Sn(NMe₂)₂(OH)* + HNMe₂", "notation": "A star marks what is bound to the surface. The atoms before a grafted atom count the surface's hydrogens that its ligands have taken, and it may be bonded to more. NMe₂ is dimethylamido.", "surface": "amorphous InGaZnO₄ with 6.9 OH per nm², carrying the product of O–H* + Sn(NMe₂)₄ → O–Sn(NMe₂)₃* + HNMe₂. Its Sn atom is bonded to two O of the face's own", "molecules": ["Sn(NMe₂)₄, tetrakis(dimethylamido)tin (TDMASn)", "H₂O, water", "HNMe₂, dimethylamine"], "series": [{"series": "on several surfaces: first Sn(NMe₂)₄ binds at X–H and loses NMe₂ as HNMe₂; and in this step H₂O replaces the grafted group's NMe₂ with OH, releasing HNMe₂", "what_changes": "the surface", "here": "amorphous InGaZnO₄ with 6.9 OH per nm²"}, {"series": "on amorphous InGaZnO₄ with 6.9 OH per nm²: first M(NMe₂)₄ binds at O–H and loses NMe₂ as HNMe₂; and in this step H₂O replaces the grafted group's NMe₂ with OH, releasing HNMe₂", "what_changes": "the central atom M", "here": "Sn"}, {"series": "on amorphous InGaZnO₄ with 6.9 OH per nm²: first SnL₄ binds at O–H and loses L as HL; and in this step H₂O replaces the grafted group's L with OH, releasing HL", "what_changes": "the ligand L", "here": "NMe₂"}, {"series": "on amorphous InGaZnO₄ with 6.9 OH per nm²: first a precursor of Sn binds at O–H and loses NMe₂ as HNMe₂; and in this step H₂O replaces the grafted group's NMe₂ with OH, releasing HNMe₂", "what_changes": "the rest of the precursor", "here": "Sn(NMe₂)₄"}], "method": {"slab": "The slab was cut from a glass that the learned potential PET-MAD-S 1.6 quenched from the melt, and that r²SCAN+rVV10 relaxed to zero stress. Its lower part is held, and carries three split water molecules. That potential placed the water, and annealed the slab, and r²SCAN+rVV10 then chose among several forms. This is one patch of 1.2 nm² of one glass, whose sites differ from each other and from other patches'. For this record DFT relaxed all but the 49 held atoms of the slab's 132 (Ga₁₂In₁₂SnZn₁₂C₆H₃₁N₃O₅₅), in a periodic cell of 10.83 by 10.76 Å at 88° (1.16 nm²) that is 30 Å high.", "dft": "Plane-wave PAW DFT in our DFT code, with a cutoff of 540 eV (around which the plane waves fade out), the Γ point alone, Gaussian smearing of 0.01 eV and a dipole correction. Each gas is one molecule in a box, at the same cutoff. Structures were converged on r²SCAN+rVV10's own forces, to 0.03 eV/Å unless a doubt says otherwise, by our optimiser, in which a learned potential only chooses the next point. Each energy is then a single point with a search for lower electronic states, magnetic ones included. The values in HSE06-D3(BJ), rev-vdW-DF2 and RPBE are such single points on r²SCAN+rVV10's structures, and not those methods' own minima or saddles. RPBE has no dispersion term, so can put a state that dispersion binds, as it does a large adsorbed molecule, far too high.", "search": "Paths were searched with the potential PET-MAD (PET-MAD-S 1.6, learned from r²SCAN without spin), with D3(BJ) added. From 5 choices of reacting atoms it relaxed 211 poses with the bonds half made, tried to climb from 32 of them to saddles, and drove the bonds from 20 other starts, and found 36 paths, repeats included. The choices were of these sorts: at the grafted Sn, with the molecule's hydrogen going straight to the NMe₂; at the grafted Sn, with the molecule's proton passed on by an OH bonded to one Ga; at the grafted Sn, with the molecule's proton passed on by an OH bonded to one In and one Zn. A second learned potential made 144 further searches for saddles and relaxed 200 poses of the adsorbed gas. 4 of the lowest paths were then tried in DFT. The record gives one that runs downhill from the gas if there is one, and otherwise the lowest, preferring those without side reactions. A lower path, or another reaction altogether, may exist. Any barrier between the gas and the path's start wasn't searched for in DFT. For the adsorbed gas, DFT also began from a like step's form, with this step's elements put in and relaxed on a learned potential.", "zero_point_terms": "They are harmonic, from the vibrations of 17 atoms at and around the reacting bonds, with all the others held. Each is for r²SCAN+rVV10's own states, and needn't suit a method whose value is between others.", "warnings": "The optimiser's points go through the program's interface for dynamics, which can warn of a trajectory's energy whenever the search jumps to an unrelated structure. A real change of electronic state at a given structure shows against its single point, and is then listed as a doubt."}, "known_errors": ["This sort of step missed our check against measurements. Against 4 measured apparent activation energies, of silanes with silica's OH and of water with Al–CH₃, with zero-point terms added, r²SCAN+rVV10 was off by 0.27 eV on average (31% of their mean size), and too low in 2. On the same structures the error was 0.26 eV (30%) in HSE06-D3(BJ), 0.28 eV (33%) in rev-vdW-DF2, 0.48 eV (56%) in RPBE. Of 5 differences over 0.3 eV between those cases, r²SCAN+rVV10 had the right sign in 3, and was off by 0.45 eV (55%) on average. One reference was measured in supercritical CO₂, and one is our slope through two measured rates. No barrier of a metal precursor, or on a nitride, was checked. As a rough test of energies, one molecule's ligand exchanges in r²SCAN+rVV10 released this share of a whole cycle's measured heat, which includes the film's condensation: 72% for Al₂O₃.", "In 97 random steps of this kind, searched with one potential, a second search with twice the tries found a path more than 0.1 eV lower, or one with no barrier, in 16, where barriers averaged 0.9 eV. Three slower ones hadn't ended, and neither search can find a mechanism that wasn't among its routes.", "On our structures, mostly of non-metals, VASP's single points repeated 133 of r²SCAN+rVV10's barriers to 0.008 eV on average (1% of their mean size), and 159 reaction energies to 0.012 eV (1%). A finer k-mesh moved such values by under 0.01 eV on average (under 1%), and by 0.17 eV at most.", "Energies are electronic ones, extrapolated to no smearing, with no zero-point, thermal or entropy terms and no spin–orbit coupling. They hold for this slab and coverage, and the slab's size wasn't varied for this case."], "reacting_bonds": {"site_and_mechanism": "at the grafted Sn, with the molecule's hydrogen going straight to the NMe₂", "bonds_to_form": ["H134–N116", "Sn105–O133"], "bonds_to_break": ["O133–H134"], "bonds_free_to_break_or_stay": ["Sn105–N116"]}, "outcome": "No saddle was found, and the barrier is unknown. The path ran downhill, but from a shallow minimum 0.53 eV above the adsorbed complex, and the way there wasn't calculated. So from that complex this path needs at least that much.", "values": [{"quantity": "barrier", "definition": "No saddle was found, in r²SCAN+rVV10. The other methods didn't test that.", "eV": null}, {"quantity": "adsorption energy", "definition": "The energy of the adsorbed complex less that of the reactants apart. It's negative where the gas binds, before it reacts. Only places near the reacting sites were searched.", "eV": {"r²SCAN+rVV10": -0.98, "HSE06-D3(BJ)": -0.93, "rev-vdW-DF2": -0.89, "RPBE": -0.35}, "agreement": "The slab's 3 methods with dispersion agree on the sign, and span 0.09 eV, or 9% of r²SCAN+rVV10's value. RPBE, without dispersion, has the same sign as r²SCAN+rVV10.", "zero_point_term_to_add_eV": {"r²SCAN+rVV10": 0.11}}, {"quantity": "reaction energy", "definition": "The energy of the products apart less that of the reactants apart. It's negative where the step releases energy. The surface after was relaxed from this path's end, and may not be in its lowest form.", "eV": {"r²SCAN+rVV10": -0.32, "HSE06-D3(BJ)": -0.24, "rev-vdW-DF2": -0.33, "RPBE": -0.76}, "agreement": "The slab's 3 methods with dispersion agree on the sign, and span 0.09 eV, or 28% of r²SCAN+rVV10's value. RPBE, without dispersion, has the same sign as r²SCAN+rVV10.", "zero_point_term_to_add_eV": {"r²SCAN+rVV10": 0.07}}, {"quantity": "reaction energy to the lowest product found", "definition": "The same equation's energy, to the lowest product of a separate search over sites and conformers, which a learned potential proposed and DFT relaxed. No path to that product was calculated. This case's series take this value. Its route or site, before it relaxed: with the Sn set on two O of the face's, in a search over the places beside its anchor. In it O69 is bonded to Ga84, Zn73 and Sn105; Sn105 is bonded to O133, N116, O82, O69, O79 and N107; O133 is bonded to H135 and Sn105. It's the lower of the two in r²SCAN+rVV10, but in RPBE the product of the plain reaction energy lies lower.", "eV": {"r²SCAN+rVV10": -0.44, "HSE06-D3(BJ)": -0.38, "rev-vdW-DF2": -0.4, "RPBE": -0.69}, "agreement": "The slab's 3 methods with dispersion agree on the sign, and span 0.06 eV, or 14% of r²SCAN+rVV10's value. RPBE, without dispersion, has the same sign as r²SCAN+rVV10."}, {"quantity": "reaction energy before anything leaves", "definition": "The energy of the path's end less that of the reactants apart.", "eV": {"r²SCAN+rVV10": -1.43, "HSE06-D3(BJ)": -1.26, "rev-vdW-DF2": -1.28, "RPBE": -0.74}, "agreement": "The slab's 3 methods with dispersion agree on the sign, and span 0.17 eV, or 12% of r²SCAN+rVV10's value. RPBE, without dispersion, has the same sign as r²SCAN+rVV10.", "zero_point_term_to_add_eV": {"r²SCAN+rVV10": 0.16}}, {"quantity": "desorption energy of what leaves", "definition": "The energy of the products apart less that of the path's end. It includes the surface's relaxation afterwards, and no barrier to it was searched for.", "eV": {"r²SCAN+rVV10": 1.12, "HSE06-D3(BJ)": 1.02, "rev-vdW-DF2": 0.95, "RPBE": -0.02}, "agreement": "The slab's 3 methods with dispersion agree on the sign, and span 0.17 eV, or 15% of r²SCAN+rVV10's value.", "zero_point_term_to_add_eV": {"r²SCAN+rVV10": -0.09}}], "notes": ["DFT's first path began at -0.46 eV from the reactants apart in r²SCAN+rVV10, had no saddle, and left the barrier unknown. It then tried the proposed paths that have saddles. That gave a path whose saddles and end reach -0.31 eV, and whose last energy, with any further reactions, is -0.25 eV. It was less sound or not clearly better, so this record gives the first. The first's last energy is -0.32 eV."], "states": {"about": "All of these are r²SCAN+rVV10's, unless a key names another method. An atom's number is its place in the cell, and a bonded neighbour is any atom within about 1.3 times the sum of the covalent radii, which at a saddle can be a mere contact. Energies count from the surface before the step, with any arriving gas far away. Stiff vibrations are the harmonic ones above 1300 cm⁻¹, of the atoms around the reacting bonds alone. A slab's gap and edges are those of the whole thin slab at its k-points, surface states and underside included, so they aren't the material's own. Where a molecule has no bound empty level, its LUMO is a state of its box. The dipole is the whole cell's, and is positive where its positive end is on top.", "in_order": [{"state": "the surface before the step", "is": "a minimum", "lengths_Å": {"Sn105–N116": 2.03}, "bonded_neighbours_Å": {"Sn105": "N116 2.03, N125 2.05, N107 2.26, O82 2.05, O69 2.08", "N116": "C117 1.45, C115 1.45, Sn105 2.03"}, "bader_charges_e": {"Sn105": 2.32, "N116": -1.23}, "gap_eV": {"r²SCAN+rVV10": 0.91, "HSE06-D3(BJ)": 1.88}, "band_edges_from_the_vacuum_eV": {"r²SCAN+rVV10": {"highest_filled": -4.74, "lowest_empty": -3.82}, "HSE06-D3(BJ)": {"highest_filled": -5.4, "lowest_empty": -3.51}}, "dipole_e_Å": -0.24}, {"state": "the arriving gas", "is": "a molecule of H₂O", "lengths_Å": {"O133–H134": 0.96}, "stiff_vibrations_per_cm": [1642, 3811, 3913], "bonded_neighbours_Å": {"O133": "H134 0.96, H135 0.96", "H134": "O133 0.96"}, "bader_charges_e": {"O133": -1.13, "H134": 0.57}, "homo_lumo_gap_eV": {"r²SCAN+rVV10": 7.22, "HSE06-D3(BJ)": 7.97}}, {"state": "the adsorbed complex", "is": "a minimum off the path, the lowest that was found with the gas whole, which may lie at another site", "energy_eV": -0.98, "lengths_Å": {"O133–H134": 0.97, "H135–O66": 1.69, "O133–H104": 1.71}, "bonded_neighbours_Å": {"O66": "H101 0.97, Ga81 1.84", "H104": "O76 0.99", "O133": "H134 0.97, H135 0.99", "H134": "O133 0.97", "H135": "O133 0.99"}, "bader_charges_e": {"O66": -1.27, "H104": 0.64, "O133": -1.24, "H134": 0.59, "H135": 0.64, "sum over the atoms from the gas": -0.01}, "gap_eV": {"r²SCAN+rVV10": 0.85, "HSE06-D3(BJ)": 1.82}, "dipole_e_Å": -0.31}, {"state": "the path's start", "is": "a minimum", "energy_eV": -0.46, "lengths_Å": {"H134–N116": 1.68, "Sn105–O133": 2.38, "O133–H134": 1.03, "Sn105–N116": 2.14}}, {"state": "the path's end", "is": "a minimum", "energy_eV": -1.43, "lengths_Å": {"H134–N116": 1.02, "Sn105–O133": 2.02, "O133–H134": 2.4, "Sn105–N116": 2.35}, "bonded_neighbours_Å": {"Sn105": "O133 2.02, O69 2.06, O82 2.11, N125 2.04, N107 2.30, N116 2.35", "N116": "H134 1.02, C115 1.47, C117 1.47, Sn105 2.35", "O133": "H135 0.96, Sn105 2.02", "H134": "N116 1.02"}, "bader_charges_e": {"Sn105": 2.44, "N116": -1.1, "O133": -1.23, "H134": 0.4}, "gap_eV": {"r²SCAN+rVV10": 0.78, "HSE06-D3(BJ)": 1.78}, "dipole_e_Å": -0.29}, {"state": "the surface after the step", "is": "a minimum", "lengths_Å": {"Sn105–O133": 1.98}, "stiff_vibrations_per_cm": [3813], "bonded_neighbours_Å": {"Sn105": "O133 1.98, O69 2.06, O82 2.06, N125 2.05, N107 2.23", "O133": "H135 0.96, Sn105 1.98"}, "bader_charges_e": {"Sn105": 2.37, "O133": -1.21}, "gap_eV": {"r²SCAN+rVV10": 0.99, "HSE06-D3(BJ)": 1.97}, "band_edges_from_the_vacuum_eV": {"r²SCAN+rVV10": {"highest_filled": -5.12, "lowest_empty": -4.12}, "HSE06-D3(BJ)": {"highest_filled": -5.79, "lowest_empty": -3.82}}, "dipole_e_Å": -0.43}, {"state": "the leaving gas", "is": "a molecule of C₂H₇N", "lengths_Å": {"H134–N116": 1.01}, "bonded_neighbours_Å": {"N116": "H134 1.01, C115 1.45, C117 1.45", "H134": "N116 1.01"}, "bader_charges_e": {"N116": -1.03, "H134": 0.34}, "homo_lumo_gap_eV": {"r²SCAN+rVV10": 5.14, "HSE06-D3(BJ)": 5.6}}]}, "structures": {"about": "Positions in Å of the reacting groups and the atoms that hold them, with the vacuum along +z. The slab is periodic in its plane, so two bonded atoms may be printed a cell apart. The minima and saddles are r²SCAN+rVV10's.", "the path's start": "O69 -0.19 6.72 16.94; O82 0.55 4.24 17.15; Sn105 -0.11 5.53 18.61; N107 -2.39 5.47 18.25; C115 2.66 5.29 19.85; N116 1.79 6.29 19.26; C117 2.53 7.07 18.28; H118 3.49 5.77 20.37; H119 2.11 4.67 20.56; H120 3.10 4.62 19.08; H121 3.41 7.52 18.74; H122 1.90 7.86 17.86; H123 2.88 6.46 17.42; N125 -0.45 4.30 20.22; O133 -0.35 7.55 19.85; H134 0.65 7.34 19.92; H135 -0.43 8.32 19.26", "the path's end": "O69 -0.13 6.74 16.95; O82 0.55 4.26 17.15; Sn105 -0.17 5.56 18.64; N107 -2.42 5.42 18.23; C115 2.81 4.71 19.54; N116 2.11 5.92 19.09; C117 2.83 6.62 18.02; H118 3.87 4.92 19.74; H119 2.34 4.33 20.44; H120 2.74 3.94 18.77; H121 3.87 6.83 18.29; H122 2.32 7.55 17.79; H123 2.81 6.02 17.11; N125 -0.30 4.17 20.12; O133 -0.33 7.17 19.85; H134 1.99 6.55 19.87; H135 -0.30 7.98 19.33"}, "run_times": ["search for the lowest product with the learned potential PET-MAD and D3(BJ), 2 runs (135 to 142 atoms): 626 to 801 s each on 16 vCPUs (AMD EPYC).", "first guesses at the step's saddles with the learned potential PET-MAD and D3(BJ), 2 runs (135 to 142 atoms): 548 to 869 s each on 16 vCPUs (AMD EPYC).", "relaxations with a learned potential, and not DFT, 3 runs (125 to 135 atoms): 23 to 69 s each on one shared H100.", "checks of the proposed structures with the learned potential PET-MAD and D3(BJ), 3 runs (135 to 142 atoms): 59 to 890 s each on 8 vCPUs (AMD EPYC, Intel Xeon).", "r²SCAN+rVV10 relaxation in our DFT code, with the learned potential PET-MAD choosing the steps, 18 runs (105 to 135 atoms): 51 to 308 s each on 16 vCPUs (AMD EPYC, AMD EPYC 9755, Intel Xeon).", "r²SCAN+rVV10 single point in our DFT code, with a search for lower electronic states, 24 runs (105 to 135 atoms): 53 to 253 s each on 16 vCPUs (AMD EPYC, AMD EPYC 9755, Intel Xeon, Intel Xeon 6975P-C).", "r²SCAN+rVV10 relaxation of a molecule in our DFT code, with the learned potential PET-MAD choosing the steps (37 atoms): 37 s on 16 vCPUs (AMD EPYC).", "r²SCAN+rVV10 single point of a molecule in our DFT code, with a search for lower electronic states (37 atoms): 30 s on 16 vCPUs (AMD EPYC).", "relaxations with the learned potential PET-MAD and D3(BJ), 2 runs (125 to 132 atoms): 180 to 327 s each on 16 vCPUs (AMD EPYC).", "search for the step's paths with the learned potential PET-MAD and D3(BJ) (135 atoms): 6,380 s on 16 vCPUs (AMD EPYC).", "searches for saddles and their ends with a learned potential, and not DFT, 3 runs (135 atoms): 37 to 482 s each on one shared H100.", "turning groups about their bonds, with no energies: 3 s on 4 vCPUs (Intel Xeon).", "r²SCAN+rVV10 relaxation of a molecule in our DFT code, with the learned potential PET-MAD choosing the steps, 4 runs (3 to 10 atoms): 12 to 31 s each on 8 vCPUs (AMD EPYC, Intel Xeon).", "r²SCAN+rVV10 single point of a molecule in our DFT code, with a search for lower electronic states, 4 runs (3 to 10 atoms): 15 to 42 s each on 8 vCPUs (AMD EPYC, Intel Xeon).", "r²SCAN+rVV10 search for saddles and their ends in our DFT code, with the learned potential PET-MAD choosing the steps, 2 runs (135 atoms): 1,876 to 2,268 s each on 16 vCPUs (AMD EPYC).", "rev-vdW-DF2 single point in our DFT code, with a search for lower electronic states, 2 runs (125 to 132 atoms): 52 to 65 s each on 16 vCPUs (AMD EPYC, Intel Xeon).", "RPBE single point in our DFT code, with a search for lower electronic states, 2 runs (125 to 132 atoms): 56 to 58 s each on 16 vCPUs (AMD EPYC, Intel Xeon).", "HSE06-D3(BJ) single point in our DFT code, with a search for lower electronic states, 2 runs (125 to 132 atoms): 18 to 19 s each on one H100.", "rev-vdW-DF2 single point of a molecule in our DFT code, with a search for lower electronic states, 3 runs (3 to 10 atoms): 11 to 19 s each on 8 vCPUs (AMD EPYC).", "RPBE single point of a molecule in our DFT code, with a search for lower electronic states, 3 runs (3 to 10 atoms): 6 to 10 s each on 8 vCPUs (AMD EPYC).", "HSE06-D3(BJ) single point of a molecule in our DFT code, with a search for lower electronic states, 3 runs (3 to 10 atoms): 12 to 22 s each on 8 vCPUs (AMD EPYC).", "rev-vdW-DF2 single points on 3 structures in our DFT code, with a search for lower electronic states (135 atoms): 317 s on 16 vCPUs (AMD EPYC 9755).", "RPBE single points on 3 structures in our DFT code, with a search for lower electronic states (135 atoms): 281 s on 16 vCPUs (Intel Xeon 6975P-C).", "HSE06-D3(BJ) single points on 3 structures in our DFT code, with a search for lower electronic states (135 atoms): 47 s on one H100.", "r²SCAN+rVV10 force constants by finite differences in our DFT code, 7 runs (125 to 135 atoms): 511 to 1,994 s each on 16 vCPUs (AMD EPYC, AMD EPYC 9755, Intel Xeon, Intel Xeon 6975P-C).", "r²SCAN+rVV10 force constants by finite differences in our DFT code, 3 runs (3 to 10 atoms): 35 to 227 s each on 8 vCPUs (AMD EPYC).", "rev-vdW-DF2 single points on 4 structures in our DFT code, with a search for lower electronic states (135 atoms): 287 s on 16 vCPUs (Intel Xeon 6975P-C).", "RPBE single points on 4 structures in our DFT code, with a search for lower electronic states (135 atoms): 255 s on 16 vCPUs (AMD EPYC 9755).", "HSE06-D3(BJ) single points on 4 structures in our DFT code, with a search for lower electronic states (135 atoms): 65 s on one H100."]}